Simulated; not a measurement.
{"formula": "CuRuF5", "space_group": "Imm2", "property": "electronic permittivity and Born charges", "method": {"name": "HSE06 perturbation theory, with the ions held, on the structure from r²SCAN, in its magnetic order", "program": "dft", "known_error": "In our tests of HSE06 on 15 magnetic insulators, beside four in which it gave no value or didn't finish, the electronic permittivity was typically 6% from the measured one, and no crystal's mean error was much over 10%, except in two compounds of Eu, whose values were 20 and 51% too high, but no tested crystal had a moment on a 4d or 5d metal."}, "notes": ["HSE06, or a U, can also open a gap in a crystal that is really a metal, and an insulator's response then doesn't apply to it.", "The indices and the reflectance, at normal incidence, hold well below the gap and above the vibrations, and the polarisability is by Clausius and Mossotti's relation. A single permittivity is a mean over directions, and the single index and the reflectance follow from the mean electronic permittivity. The principal indices are listed lowest first, and the birefringence is their spread.", "Tensors have x along a and y in the plane of a and b, and a Born tensor is that of the atom at its site's listed position, with a row for each direction of the field. An element's sites are numbered in the structure's order.", "The remaining notes are on the crystal's structure and ground state.", "Without a U, r²SCAN can turn an insulating oxide or halide with moments into a metal.", "r²SCAN can give a metal moments that are too large, or that the real one lacks, and can choose the wrong order."], "caution": "Some of these results are doubtful; see the notes after them.", "structure": {"cell": {"a": 6.435, "b": 7.603, "c": 3.934}, "sites": [["Cu", "2a", 0, 0, 0], ["Ru", "2b", 0, 0.5, 0.0635], ["F", "2b", 0, 0.5, 0.5636], ["F", "4c", 0.199, 0, 0.5611], ["F", "4d", 0, 0.2446, 0.0835]], "relaxed_in": "r²SCAN", "starting_structure": "a calculated one from the Alexandria database"}, "values": {"electronic_permittivity": 5.47, "refractive_index": 2.34, "principal_refractive_indices": [1.789, 2.524, 2.618], "birefringence": 0.829, "reflectance_below_the_gap": 0.161, "electronic_polarisability_Å3_per_formula_unit": 13.8, "electronic_permittivity_tensor": [[6.37, 0, 0], [0, 6.85, 0], [0, 0, 3.2]], "born_charges_e": [{"site": "Cu", "mean": 2.98, "tensor": [[2.9, 0, 0], [0, 3.78, 0], [0, 0, 2.25]]}, {"site": "Ru", "mean": 2.87, "tensor": [[2.97, 0, 0], [0, 2.77, 0], [0, 0, 2.86]]}, {"site": "F1", "mean": -1.16, "tensor": [[-0.6, 0, 0], [0, -0.22, 0], [0, 0, -2.66]]}, {"site": "F2", "mean": -1.16, "tensor": [[-2.04, 0, 0.56], [0, -0.6, 0], [-0.06, 0, -0.84]]}, {"site": "F3", "mean": -1.18, "tensor": [[-0.59, 0, 0], [0, -2.57, 0.38], [0, -0.1, -0.39]]}]}, "ground_state": {"method": "r²SCAN", "program": "dft", "energy_above_hull_meV_per_atom": 90, "magnetic_order": "ferromagnetic"}, "notes_on_the_results": {"notes": ["Those differ slightly, which adds to the error of any difference between the runs, and can by itself fail a check.", "The field's first k-mesh was too coarse, so HSE06's response is from a finer one.", "The crystal has no gap in r²SCAN, and a separate run found one of 0.21 eV in HSE06.", "Where the gap without exact exchange is narrow or closed, as it is here, HSE06's electronic permittivity can be far off.", "The structure's stability wasn't tested in HSE06. In PBEsol+U a vibration at Γ is imaginary, at 35i cm⁻¹.", "The remaining notes are on the crystal's structure and ground state.", "The ground state leaves out spin–orbit coupling, which is strong on Ru, and can change or remove the moments, and with them the order and any gap."]}, "run_times": {"this_property": ["HSE06 single point (7 atoms, 96 k-points, spin-polarised): 46 s on 16 vCPUs (Intel Xeon).", "HSE06 DFPT permittivity and Born charges with their ground state (7 atoms, 96 k-points, spin-polarised): 50 min on 16 vCPUs (Intel Xeon).", "PBEsol+U single point, 7 runs (7 atoms, spin-polarised): from 10 s (72 k-points, light settings) to 73 s (1,215 k-points) on 4 vCPUs (Intel Xeon), summing to 3.5 min.", "PBEsol+U search for the lowest filling of the orbitals, 2 runs (7 atoms, 32 k-points, spin-polarised, light settings): 53 s to 3.9 min each on 4 vCPUs (Intel Xeon).", "PBEsol+U single point with band energies (7 atoms, 1,215 k-points, bands at 356 k-points, spin-polarised): 31 s on 16 vCPUs (Intel Xeon).", "PBEsol+U single point with band energies (7 atoms, 1,215 k-points, bands at 9 k-points, spin-polarised): 85 s on 4 vCPUs (Intel Xeon).", "HSE06 DFPT permittivity and Born charges with their ground state (7 atoms, 360 k-points, further k-points of its own for the field's response, spin-polarised): 13 min on 32 vCPUs (Intel Xeon).", "Together these used 21 vCPU-hours."]}}